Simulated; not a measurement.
{"formula": "SrW2O6", "space_group": "C2/m", "property": "band gap and magnetic moments under pressure", "method": {"name": "r²SCAN+U (U = 3 eV on W), from cells of slightly less and more volume with the shape and atoms relaxed, at 0 K", "program": "dft", "known_error": "In our tests of r²SCAN on nine mostly stiff crystals without moments, the gap's dE/d ln V was on average 1.0 eV from the measured one and its dE/dP 7 meV per GPa, though a soft crystal's error per GPa can be many times that, and those tests say nothing of a magnet's slopes."}, "notes": ["The slopes leave out spin–orbit coupling, which can change them.", "The remaining notes are on the crystal's structure and ground state.", "The gap in r²SCAN+U may be too narrow, but a U on Mo or W can also open a gap in a crystal that is really a metal.", "The magnetic orders were compared without spin–orbit coupling, which is strong on W, and can change which is lowest.", "r²SCAN+U can choose the wrong magnetic order, or give one to a crystal that really has none.", "A U can give moments to a compound with one d electron that really has none, as it does the metal SrVO₃, and VO₂, whose ions really pair."], "caution": "The crystal's structure or ground state is in some doubt; see the notes after the results.", "values": {"gap_slope_with_pressure_meV_per_GPa": -14.3, "gap_slope_with_log_volume_eV": 1.24, "least_direct_gap_slope_with_log_volume_eV": 1.15, "log_moment_slope_with_log_volume": 0.11, "hydrostatic_bulk_modulus_GPa": 86.3}, "structure": {"cell": {"a": 5.118, "b": 9.613, "c": 5.268, "beta": 92.09}, "sites": [["Sr", "2a", 0, 0, 0], ["W", "4h", 0, 0.3416, 0.5], ["O", "4i", 0.3828, 0, 0.7075], ["O", "8j", 0.191, 0.1863, 0.2993]], "relaxed_in": "r²SCAN+U (U = 3 eV on W)", "starting_structure": "a calculated one from the Alexandria database"}, "ground_state": {"method": "r²SCAN+U", "program": "dft", "energy_above_hull_meV_per_atom": 80, "band_gap_eV": 1.92, "band_gap_with_spin_orbit_eV": 1.91, "magnetic_order": "ferromagnetic", "kind_of_order_is_decided_in_this_method": false}, "notes_on_the_results": {"notes": ["With 2% less and more volume (steps of 0.02 in ln V), and the shape and atoms relaxed, in the same magnetic order, the pressure changes by +1.80 and −1.65 GPa, which is a bulk modulus of 86.3 GPa. Each 1% of volume changes a by 0.17%, b by 0.11% and c by 0.72%, and the angles too.", "The r²SCAN+U gap changes by −26 meV when squeezed and by +24 meV when stretched, so dE/d ln V is 1.24 eV and dE/dP is −14.3 meV per GPa.", "The least direct gap changes by −24 meV when squeezed and by +22 meV when stretched, so its dE/d ln V is 1.15 eV and its dE/dP is −13.4 meV per GPa.", "The integral of the spin density's size, which is 0.24 μB per atom, changes by −0.22% when squeezed and by +0.22% when stretched, so d ln m/d ln V is 0.11. The net moment doesn't change.", "The remaining notes are on the crystal's structure and ground state.", "Started from a learned potential's guess instead, DFT relaxes the crystal into another form, with space group C2/m and 14.03 Å³ per atom, which is 4 meV per atom lower.", "One compound that might be among its lowest competing phases, W₈O₂₁ (from the Materials Project, space group Pbam, with 116 atoms in its primitive cell), went uncalculated, so the energy above the hull may be too low.", "The magnetic order is undecided, since the lowest states are too close to rank with confidence.", "The gap depends on the order: in r²SCAN+U and on the same k-points, another state, with opposed spins and no net moment, has a gap that is 0.14 eV wider.", "A U works against bonds between atoms of Mo or W, and favours moments in their place: in our tests with r²SCAN, it removed the pairs of MoO₂'s measured structure, and took the real La₂Mo₂O₇ from 9 to 67 meV per atom above the hull. Here such atoms have moments and lie near enough to bond, so those moments, the structure and any gap may be false, and the crystal may seem more stable than it is."]}, "run_times": {"this_property": ["r²SCAN+U relaxation in a fixed cell, 7 runs (9 atoms, 300 k-points, spin-polarised): from 15 s (4 steps) to 25 s (6 steps) on 16 vCPUs (AMD EPYC), summing to 2.3 min.", "r²SCAN+U single point with band energies, 3 runs (9 atoms, 300 k-points, bands at 71 k-points, spin-polarised): 7 to 10 s each on 16 vCPUs (AMD EPYC), summing to 26 s.", "Together these used 43 vCPU-minutes."]}}